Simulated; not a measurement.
{"formula": "RbB3N2H12", "space_group": "P2_1/c", "property": "relaxed structure and formation energy", "method": {"name": "r²SCAN", "program": "dft", "known_error": "On compounds other than oxides and halides in our tests, it missed measured formation enthalpies by 0.06 eV per atom and volumes by 1.6% on average. Its competing phases and elements may have used one too. Put on one zero, their energies agreed within 0.13 meV per atom in nine of ten, but about one magnetic run in fifty ended in another state."}, "notes": ["The hull is built from a list of measured and predicted phases of these elements, in the same method. Most of those were relaxed by a learned potential and then loosely by DFT, which in a few left the potential's cell as it was.", "The formation energy leaves out zero-point energy, which matters with so much hydrogen, and in our tests those of compounds rich in N–H bonds lay 0.06 to 0.19 eV per atom below their measured enthalpies.", "A label such as B1 counts that element's sites, in the structure's order.", "The formation energy is relative to bcc Rb, α-rhombohedral B, N₂ molecules and H₂ molecules.", "Our list of phases has no other structure of this formula, so none was compared.", "The gap in r²SCAN is typically 20 to 30% too narrow, by our tests."], "values": {"formation_energy_eV_per_atom": -0.413, "energy_above_hull_meV_per_atom": 44, "cohesive_energy_eV_per_atom": 3.58, "band_gap_eV": 6.62, "gap_is_direct": false, "least_direct_gap_eV": 6.65, "density_g_per_cm3": 1.54, "volume_Å3_per_atom": 9.44, "magnetic_order": "none", "dimensions_of_bonding": 3, "is_polar": false, "nearest_neighbours_Å": {"N–H": 1.02, "B–H": 1.22, "Rb–H": 2.82}, "neighbours": {"Rb": "12 H at 2.82 to 3.03 Å", "B1 and B2": "3 H at 1.22 Å and 1 N at 1.59 Å", "B3": "2 H at 1.22 Å (110° apart) and 2 N at 1.56 and 1.58 Å (N–B–N 109°)", "N1 and N2": "2 H at 1.02 Å (104 to 106° apart) and 2 B at 1.56 to 1.59 Å (B–N–B 115 to 117°)", "H1, H2, H4 and H5": "1 B at 1.22 Å and 2 Rb at 2.82 to 3.03 Å", "H3, H6, H7 and H8": "1 B at 1.22 Å and 1 Rb at 2.86 to 3.02 Å", "H9": "1 N at 1.02 Å, facing 1 N at 2.69 Å (N–H···N 123°)", "H10 and H11": "1 N at 1.02 Å", "H12": "1 N at 1.02 Å, facing 1 N at 2.81 Å (N–H···N 132°, beyond van der Waals contact)"}, "shortest_distances_of_other_pairs_Å": {"Rb–B": 3.36}, "lowest_mixture_of_other_formulas": [{"formula": "H2", "share_of_atoms": 0.444}, {"formula": "RbBH4", "space_group": "P4_2/nmc", "share_of_atoms": 0.333, "formation_energy_eV_per_atom": -0.454, "structure_is_by_analogy": true}, {"formula": "BN", "space_group": "P6_3/mmc", "share_of_atoms": 0.222, "formation_energy_eV_per_atom": -1.379, "structure_is_from": "the Materials Project"}], "energy_above_that_mixture_meV_per_atom": 44}, "measured": ["Measured at 298 K: a = 7.575 Å, b = 4.727 Å, c = 19.629 Å and β = 97.30° (Owarzany et al., Inorganic Chemistry, 2015; COD 4344836). The relaxed volume is 2.5% smaller. In the measured cell, the relaxed fractional coordinates put every atom but H within 0.25 Å of its measured place, and every H within 0.88 Å. A measured place of H is often rough, above all where it was found with X-rays, which hardly see H and put it too near the atom that it is bonded to.", "Measured: volume 9.68 Å³/atom (298 K, diffraction)."], "structure": {"cell": {"a": 7.462, "b": 4.741, "c": 19.362, "beta": 96.93}, "sites": [["Rb", "4e", 0.0218, 0.1344, 0.1306], ["B", "4e", 0.2495, 0.1423, 0.3088], ["B", "4e", 0.2825, 0.6408, 0.5123], ["B", "4e", 0.398, 0.7051, 0.142], ["N", "4e", 0.427, 0.693, 0.0637], ["N", "4e", 0.4507, 0.0262, 0.3141], ["H", "4e", 0.1334, 0.7406, 0.5164], ["H", "4e", 0.1495, -0.0186, 0.2731], ["H", "4e", 0.2458, 0.1233, 0.7825], ["H", "4e", 0.2051, 0.3463, 0.8674], ["H", "4e", 0.2497, 0.6102, 0.149], ["H", "4e", 0.3212, 0.6639, 0.4529], ["H", "4e", 0.2859, 0.1083, 0.0292], ["H", "4e", 0.4094, 0.5504, 0.6618], ["H", "4e", 0.4265, 0.4869, 0.0487], ["H", "4e", 0.4541, 0.6752, 0.8329], ["H", "4e", 0.4477, 0.2316, 0.9423], ["H", "4e", 0.4852, 0.0034, 0.265]], "relaxed_in": "r²SCAN", "before_relaxation": {"source": "a measured one from the Crystallography Open Database", "space_group": "P2_1/c", "cell": {"a": 7.575, "b": 4.727, "c": 19.629, "beta": 97.3}, "sites": [["Rb", "4e", 0.0264, 0.1653, 0.1288], ["B", "4e", 0.2428, 0.194, 0.3091], ["B", "4e", 0.268, 0.666, 0.512], ["B", "4e", 0.405, 0.735, 0.1433], ["N", "4e", 0.4268, 0.692, 0.0639], ["N", "4e", 0.442, 0.049, 0.314], ["H", "4e", 0.1389, 0.7305, 0.5269], ["H", "4e", 0.1414, 0.0262, 0.3058], ["H", "4e", 0.2201, 0.1714, 0.7631], ["H", "4e", 0.2339, 0.177, 0.8552], ["H", "4e", 0.2738, 0.6568, 0.1529], ["H", "4e", 0.2778, 0.7371, 0.4593], ["H", "4e", 0.2799, 0.0658, 0.0146], ["H", "4e", 0.4247, 0.5407, 0.6571], ["H", "4e", 0.4335, 0.5065, 0.0547], ["H", "4e", 0.44, 0.6238, 0.8329], ["H", "4e", 0.468, 0.2358, 0.9444], ["H", "4e", 0.4705, 0.0198, 0.2713]]}}, "notes_on_the_results": {"notes": ["DFT reaches this structure both by itself and after a learned potential has taken the relaxation's first steps. No distortion of lower symmetry was looked for, except any that an order of spins or orbitals brings, so the crystal may be unstable against one.", "The relaxed crystal is itself among the listed phases, and the Materials Project or the COD lists a sample in its space group.", "No moments survive from a start with parallel spins.", "The band gap is indirect, from a point near k = (0.24, 0, −0.57) to the zone-boundary point k = (0.5, 0, 0). At their nearest, the two edges' k-points lie 0.24 Å⁻¹ apart. The least direct gap lies at the zone-boundary point k = (0.5, 0, 0). Here k is in the reciprocal axes of the conventional cell."]}, "run_times": {"relaxation_and_ground_state": ["The learned potential PET-MAD, first guess at the structure, which DFT may not use (72 atoms): 21 s on 4 vCPUs (Intel Xeon).", "r²SCAN single point, 3 runs (72 atoms): from 10 s (18 k-points, spin-polarised) to 15 s (70 k-points) on 16 vCPUs (AMD EPYC), summing to 38 s.", "r²SCAN relaxation, 2 runs (72 atoms): 15 s (15 k-points, 10 steps) and 19 s (18 k-points, 8 steps) on 16 vCPUs (AMD EPYC).", "r²SCAN single point with band energies, 3 runs (72 atoms, 18 k-points): from 9 s (bands at 10 k-points) to 21 s (bands at 48 k-points) on 16 vCPUs (AMD EPYC), summing to 45 s.", "Together these used 33 vCPU-minutes."]}}